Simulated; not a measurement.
{"formula": "NbVO4", "space_group": "P2_1/c", "property": "effective masses", "method": {"name": "r²SCAN+U without spin–orbit coupling or phonons, as the bare bands' conductivity masses, averaged over each edge's carriers at 300 K", "program": "The DFT code and BoltzTraP2 26.3.1"}, "notes": ["A carrier's mass is the harmonic mean over directions.", "The distance to the next band is the least at one k-point, among the states within 0.1 eV of the edge.", "A density-of-states mass is that of one band with both spins which would hold as many carriers.", "The moments are held in their order, which a real crystal may have lost at 300 K. Another order, even of nearly the same energy, can halve or double a heavy mass.", "These masses can depend strongly on the U, and with the same U two codes differed by a quarter in one of our tests. Real carriers in such a crystal may hop as small polarons, which are left out.", "Coordinates of k are in the reciprocal axes of the conventional cell.", "The remaining notes are on the crystal's structure and ground state.", "In our tests on oxides, the gap in r²SCAN with a U missed measured ones by 0.5 eV on average, and was about as often too wide as too narrow.", "r²SCAN+U can choose the wrong magnetic order, or give one to a crystal that really has none."], "caution": "Some of these results are doubtful; see the notes after them.", "structure": {"cell": {"a": 7.131, "b": 5.07, "c": 7.421, "beta": 100.64}, "sites": [["Nb", "4e", 0.1799, 0.2453, 0.3552], ["V", "4e", 0.3306, 0.7446, 0.1804], ["O", "4e", 0.0753, 0.5772, 0.1992], ["O", "4e", 0.1924, 0.0814, 0.0771], ["O", "4e", 0.3045, 0.5807, 0.9251], ["O", "4e", 0.4203, 0.0999, 0.8019]], "relaxed_in": "r²SCAN+U (U = 1 eV on V)", "starting_structure": "a calculated one from the Alexandria database"}, "values": {"electron_mass_mₑ": 3.8, "electron_masses_by_direction_mₑ": {"at 7° from a": 1.6, "at 7° from the normal to the ab plane": 9.5, "along b": 15}, "electron_density_of_states_mass_mₑ": 5.3, "effective_density_of_conduction_states_at_300_K_per_cm3": 3e+20, "conduction_bottom_at": "near k = (0.14, 0.08, 0.26)", "distance_to_the_next_conduction_band_of_its_spin_eV": 0.0, "distance_to_the_conduction_bottom_of_the_other_spin_eV": 0.5, "hole_mass_mₑ": 16, "hole_masses_by_direction_mₑ": {"at 7° from c": 13, "along b": 15, "at 7° from the normal to the bc plane": 22}, "hole_density_of_states_mass_mₑ": 14, "effective_density_of_valence_states_at_300_K_per_cm3": 1.3e+21, "valence_top_at": "Γ", "distance_to_the_next_valence_band_of_its_spin_eV": 0.0, "distance_to_the_valence_top_of_the_other_spin_eV": 2.06}, "ground_state": {"method": "r²SCAN+U", "program": "dft", "energy_above_hull_meV_per_atom": 7, "magnetic_order": "ferromagnetic"}, "notes_on_the_results": {"notes": ["The gap of these bands, 1.21 eV, is well under HSE06's, 2.61, but HSE06 can overstate the gaps of such compounds, so either may be the nearer.", "The remaining notes are on the crystal's structure and ground state.", "The crystal lies 7 meV per atom above another structure of this formula, one from OQMD in space group C2/m."], "on_the_method": {"known_error": "We have no test on magnets or on bands as narrow as its electrons' and holes', whose masses depend strongly on the functional and the U, and whose real carriers often hop as small polarons."}}, "run_times": {"this_property": ["r²SCAN+U single point with band energies, 7 runs (24 atoms, 160 k-points, spin-polarised): from 18 s (bands at 2 k-points) to 88 s (bands at 320 k-points) on 16 vCPUs (AMD EPYC), summing to 5.6 min.", "BoltzTraP2, band interpolation and Boltzmann transport (24 atoms, 12 bands, 630 irreducible k-points): 40 s on 4 vCPUs (AMD EPYC).", "Together these used 92 vCPU-minutes."]}}